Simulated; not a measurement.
{"formula": "AuSnS2", "space_group": "R-3m", "property": "Mössbauer parameters", "of": {"nucleus": "119Sn"}, "method": {"name": "r²SCAN+rVV10", "program": "dft", "known_error": "In our tests its isomer shifts missed 27 measured ones by 0.12 mm/s on average, and its splittings were typically a quarter off, and too large for tin(II)."}, "notes": ["The parameters are for atoms at rest. Velocities are for the γ ray of 23.87 keV. The splitting has the sign of eQVzz, for the excited level's tabulated quadrupole moment Q of −132 mb (Stone, IAEA, INDC(NDS)-0833, 2021).", "The isomer shift is against CaSnO₃ or SnO₂, from the density at the nucleus by a straight line that is fitted to the measured shifts of 27 sites. How well it ranks similar crystals hasn't been tested.", "Spin–orbit coupling is left out, which can move the gradients at and beside Au and Sn. In our tests it moved some heavy elements' by next to nothing, and Bi's in Bi₂Se₃ by over half."], "values": {"sites": {"Sn": {"isomer_shift_mm_per_s": 2.83, "quadrupole_splitting_mm_per_s": -0.16, "Vzz_1e21_V_per_m2": 1.93, "asymmetry": 0, "Vzz_axis": "along c"}}}, "structure": {"cell": {"a": 3.994, "c": 22.044}, "sites": [["Au", "3a", 0, 0, 0], ["Sn", "3b", 0, 0, 0.5], ["S", "6c", 0, 0, 0.1023]], "relaxed_in": "r²SCAN+rVV10", "starting_structure": "a calculated one from the Alexandria database"}, "ground_state": {"method": "r²SCAN+rVV10", "program": "dft", "energy_above_hull_meV_per_atom": 174, "magnetic_order": "none"}, "notes_on_the_results": {"notes": ["By Löwdin's projections, Sn's valence shell holds 1.60 s and 1.79 p electrons, of which the p orbital along the axis of Vzz holds 0.59 electrons, and the two across it 0.60 each on average. These counts move charge from anions to cations, so they compare only between sites with like neighbours, and to about 0.03 electron. In our tests an imbalance of under 0.2 electron followed the gradient poorly. In a few test crystals an s electron was worth about +3.6 mm/s of shift, and a p electron −0.4."]}, "run_times": {"this_property": ["r²SCAN+rVV10 single point with electric field gradients, 2 runs (4 atoms): 11 s (4,624 k-points) and 30 s (10,800 k-points) on 16 vCPUs (Intel Xeon).", "r²SCAN+rVV10 single point (4 atoms, 2,646 k-points): 33 s on 4 vCPUs (Intel Xeon).", "Together these used 13 vCPU-minutes."]}}